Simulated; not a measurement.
{"material": "amorphous SiO₂/largely crystalline HfO₂ with an oxide layer of 50% P and 50% Zr", "family": "dipole layers between amorphous silica and largely crystalline hafnia", "design": {"dopant": "Zr", "codopant": "P", "share": 50}, "added_cations_1e14_per_cm2": {"P": 3.63, "Zr": 3.63}, "method": "Learned potentials made this structure. NEP89 quenched the two films, and PET-MAD relaxed them, and then, with every mass set to 25 u, melted the middle of the stack at 5000 K, held it at 3200 K for 4.5 ps, cooled it to 1400 K in 9 ps and then to 100 K, and relaxed it. r²SCAN at 500 eV (PAW, Γ point, dipole correction) then relaxed it for up to 12 steps, towards 0.12 eV/Å. Atoms tagged 0 stayed where the potentials put them, and those tagged 2 moved as one body. The undoped stacks' and crystalline oxides' values were calculated beforehand in the DFT code, with the same PAW files. A threshold shift is the vacuum step of a blank, which is the same stack with a layer of HfO₂, less this stack's. In trials with P alone, no chain of bonds joined the silica to the hafnia in 3 of 16 cells. The shift of such a cell is that of two separate faces with the oxide between them, and not of a bonded gate stack.", "check_against_measurements": "This method missed its check: for six elements, differences between mean shifts were 0.32 V off, where 0.25 was allowed and predicting no change gives 0.44. That supports a large change's direction, and not its size. The other quantities are unchecked. No measured shift was compared for P. No measured shift was compared for Zr.", "limits": "There is no silicon channel, gate metal or fixed charge, and the layer was put at the interface by hand. The potentials have no explicit long-range electrostatics. PET-MAD's energies favour large dipoles more than r²SCAN's do, so it probably exaggerates differences between layers. The slab's free faces can set its gap. The melt's height is fixed by an assumed volume for each oxide, which the added thickness mostly repeats.", "note": "This is one small glass. Its step scatters from glass to glass by 0.6 to 1.2 V, depending on the layer, so only the mean of many is a prediction. A state's shares are as the DFT code divides it among the atoms, and another division would give other shares.", "zero_of_the_shifts": "The blank only adds HfO₂ to HfO₂, which should shift nothing, yet its vacuum step lies 0.26 ± 0.05 V from that of the stack with no layer, for an unknown cause. So the zero of these shifts is unsure by about that much, and those from the blank were mostly more negative than the measured ones.", "threshold_shift_of_all_cells_V": {"mean": -0.347, "standard_error": 0.082, "cells": 127, "mean_from_the_stack_with_no_layer": -0.082}, "r2SCAN": {"vacuum_step_hafnia_less_silica_eV": -0.304, "slab_gap_eV": 3.446, "highest_filled_state_shares": {"Si": 0.0, "O": 0.96, "Hf": 0.04, "P": 0.0, "Zr": 0.0}, "lowest_empty_state_shares": {"Si": 0.0, "O": 0.43, "Hf": 0.48, "P": 0.01, "Zr": 0.09}, "threshold_shift_V": -1.608, "largest_force_left_eV_per_angstrom": 0.115, "dopants": {"P": {"effective_coordination_number": 3.92, "oxygen_bond_angstrom": 1.534, "share_of_its_oxygens_on_Si": 0.07, "share_of_its_oxygens_on_Hf": 0.53}, "Zr": {"effective_coordination_number": 5.0, "oxygen_bond_angstrom": 2.056, "share_of_its_oxygens_on_Si": 0.5, "share_of_its_oxygens_on_Hf": 0.33}}, "Si_O_Si_bridges": 43, "oxygens_on_one_Si": 10, "O_O_bonds": 0}, "structure_from_the_learned_potentials": {"cell_angstrom": [10.5, 10.5, 30.0], "elements": "Si Si O O O O Si Si O Si Si Si O O Si O O O O O Si Si Si O Si Si O O Si Si O Si O O O O O Si Si O O O O O O O O O O O Si O Si O O O Si O O O Si O O O O O O O O Si Si O O O O O O O O Hf Hf O Hf Hf O O Hf O O Hf Hf O O O Hf O O O O O O O Hf O O Hf Hf Hf Hf O O Hf Hf O O O Hf Hf O O O O O O Hf O O Hf Hf O O O O Hf O O Hf O O O Hf O Hf O O P Zr Zr O O O O Zr O O O O O P O O O Zr O P O O O O P", "tags": "01010001011101111101010101100000111011110001101110110101101000011001101012222211222222211221121212121111111222211221222111212212121221111122111111111111111111111111111111", "positions_angstrom": [[0.085, 1.847, 6.358], [1.051, 8.14, 9.424], [5.733, 1.923, 9.02], [9.562, 2.505, 12.23], [9.48, 2.924, 5.726], [9.494, 8.159, 6.298], [8.336, 3.964, 6.353], [7.451, 5.177, 14.129], [6.788, 7.422, 6.068], [3.04, 2.402, 11.234], [6.937, 2.102, 10.08], [1.253, 9.104, 12.508], [6.843, 3.628, 5.779], [3.018, 5.825, 11.059], [4.45, 6.563, 10.951], [5.608, 5.527, 10.568], [8.682, 6.678, 16.699], [6.99, 8.086, 13.126], [8.656, 5.58, 6.249], [8.769, 6.053, 14.118], [0.212, 9.227, 6.649], [0.218, 3.198, 11.341], [4.4, 2.756, 8.625], [8.244, 5.941, 10.675], [8.275, 7.118, 6.73], [8.753, 7.199, 9.826], [1.356, 8.792, 10.908], [4.267, 8.167, 5.286], [3.259, 9.254, 6.037], [3.869, 7.798, 8.405], [1.657, 8.867, 5.925], [5.261, 3.991, 6.04], [6.397, 1.608, 11.518], [8.319, 8.467, 10.734], [2.506, 5.781, 13.62], [4.216, 2.88, 5.415], [9.333, 9.545, 15.356], [5.323, 0.44, 11.837], [5.633, 7.439, 13.721], [3.592, 3.186, 9.924], [1.594, 2.156, 5.809], [10.28, 0.24, 6.162], [2.362, 7.375, 8.833], [4.581, 7.751, 9.857], [8.154, 10.285, 12.576], [8.092, 7.309, 8.35], [8.355, 1.56, 9.486], [1.45, 2.138, 11.087], [7.257, 3.64, 10.307], [3.715, 9.208, 7.607], [7.029, 4.988, 11.073], [2.7, 9.12, 13.286], [5.203, 6.975, 5.965], [6.15, 6.125, 14.685], [8.313, 3.641, 7.934], [6.007, 9.639, 11.109], [7.36, 9.105, 11.855], [0.012, 2.103, 7.959], [10.352, 7.082, 9.669], [4.516, 6.73, 7.405], [3.172, 1.799, 6.086], [5.078, 5.465, 5.34], [3.427, 1.845, 7.697], [0.854, 4.545, 11.984], [10.061, 3.629, 9.937], [3.462, 0.288, 5.529], [4.916, 3.97, 7.652], [5.231, 10.428, 13.347], [3.841, 0.999, 11.422], [9.313, 2.744, 8.827], [2.401, 4.925, 12.281], [0.502, 9.185, 8.267], [3.207, 6.188, 16.149], [4.378, 4.395, 22.901], [1.902, 2.64, 24.659], [4.711, 6.145, 24.712], [9.96, 2.638, 24.713], [1.902, 6.142, 24.659], [4.739, 7.084, 12.453], [5.092, 6.302, 16.732], [3.268, 9.642, 23.186], [7.15, 9.643, 24.657], [5.856, 7.891, 24.287], [0.604, 4.387, 24.288], [4.378, 0.893, 22.902], [1.85, 7.892, 22.7], [0.603, 7.888, 24.287], [10.468, 9.474, 17.973], [3.473, 2.646, 20.954], [0.606, 0.888, 24.288], [8.519, 9.641, 23.185], [8.39, 2.654, 21.026], [5.629, 4.817, 20.292], [9.63, 0.889, 22.901], [3.846, 0.807, 20.241], [7.101, 7.888, 22.7], [5.804, 0.582, 19.812], [1.902, 9.64, 24.659], [4.618, 8.075, 14.82], [7.152, 6.144, 24.66], [5.962, 4.594, 17.306], [3.307, 9.586, 21.065], [7.489, 4.413, 20.515], [4.504, 2.905, 18.434], [6.0, 7.877, 17.282], [7.495, 7.963, 20.623], [1.878, 6.086, 17.735], [3.267, 6.144, 23.186], [5.853, 0.891, 24.288], [4.71, 9.641, 24.712], [7.148, 2.64, 24.657], [1.916, 9.715, 17.798], [5.782, 9.678, 17.998], [9.961, 6.139, 24.71], [1.85, 4.391, 22.702], [6.414, 2.27, 16.767], [8.517, 2.638, 23.187], [8.518, 6.139, 23.185], [4.708, 2.644, 24.714], [3.922, 6.081, 18.526], [5.15, 10.479, 16.36], [2.514, 9.247, 15.994], [9.628, 4.387, 22.902], [6.949, 2.898, 19.002], [3.268, 2.643, 23.185], [7.1, 0.89, 22.701], [2.144, 1.053, 18.996], [5.853, 4.392, 24.289], [0.985, 2.518, 18.387], [7.098, 4.393, 22.703], [8.254, 6.171, 21.106], [1.851, 0.893, 22.701], [9.629, 7.89, 22.898], [3.695, 7.859, 20.055], [0.869, 6.981, 16.001], [8.542, 7.64, 18.946], [7.804, 1.034, 20.005], [9.651, 1.745, 18.601], [4.379, 7.893, 22.899], [9.96, 9.639, 24.712], [9.326, 0.187, 17.024], [2.091, 7.853, 18.702], [3.734, 4.462, 20.073], [3.847, 9.714, 18.657], [6.982, 4.743, 12.67], [6.916, 2.44, 15.248], [9.675, 7.556, 15.079], [9.428, 0.967, 13.433], [5.77, 2.259, 14.359], [3.245, 6.173, 21.014], [8.217, 5.156, 18.696], [7.681, 10.473, 18.141], [3.976, 10.322, 14.814], [5.678, 8.174, 19.893], [10.455, 6.062, 18.361], [1.541, 3.254, 16.522], [0.32, 2.169, 14.592], [0.898, 0.984, 16.699], [5.904, 3.199, 17.921], [8.285, 9.775, 20.909], [2.743, 1.516, 15.048], [1.898, 4.278, 18.916], [2.409, 7.452, 14.627], [0.557, 7.916, 13.483], [8.969, 6.379, 18.175], [8.134, 1.477, 15.241], [7.554, 3.885, 15.137], [3.226, 3.51, 12.416], [0.47, 10.46, 12.8], [1.421, 2.02, 15.581]]}, "structure_after_r2SCAN": {"cell_angstrom": [10.5, 10.5, 30.0], "elements": "Si Si O O O O Si Si O Si Si Si O O Si O O O O O Si Si Si O Si Si O O Si Si O Si O O O O O Si Si O O O O O O O O O O O Si O Si O O O Si O O O Si O O O O O O O O Si Si O O O O O O O O Hf Hf O Hf Hf O O Hf O O Hf Hf O O O Hf O O O O O O O Hf O O Hf Hf Hf Hf O O Hf Hf O O O Hf Hf O O O O O O Hf O O Hf Hf O O O O Hf O O Hf O O O Hf O Hf O O P Zr Zr O O O O Zr O O O O O P O O O Zr O P O O O O P", "tags": "01010001011101111101010101100000111011110001101110110101101000011001101012222211222222211221121212121111111222211221222111212212121221111122111111111111111111111111111111", "positions_angstrom": [[0.085, 1.847, 6.358], [1.084, 8.184, 9.437], [5.733, 1.923, 9.02], [9.579, 2.622, 12.274], [9.48, 2.924, 5.726], [9.494, 8.159, 6.298], [8.336, 3.964, 6.353], [7.632, 5.464, 14.15], [6.788, 7.422, 6.068], [3.048, 2.531, 11.254], [6.924, 2.22, 10.08], [1.386, 9.284, 12.462], [6.843, 3.628, 5.779], [3.009, 5.97, 11.131], [4.448, 6.689, 11.038], [5.618, 5.636, 10.799], [8.862, 7.171, 16.701], [7.026, 8.247, 13.021], [8.656, 5.58, 6.249], [8.892, 6.422, 14.127], [0.212, 9.227, 6.649], [0.215, 3.3, 11.351], [4.4, 2.756, 8.625], [8.25, 6.065, 10.697], [8.275, 7.118, 6.73], [8.764, 7.297, 9.826], [1.471, 8.893, 10.874], [4.267, 8.167, 5.286], [3.259, 9.254, 6.037], [3.869, 7.798, 8.405], [1.657, 8.867, 5.925], [5.261, 3.991, 6.04], [6.403, 1.787, 11.536], [8.325, 8.62, 10.652], [2.473, 5.896, 13.686], [4.216, 2.88, 5.415], [9.569, 9.962, 15.3], [5.353, 0.609, 11.853], [5.71, 7.64, 13.706], [3.618, 3.257, 9.917], [1.594, 2.156, 5.809], [10.28, 0.24, 6.162], [2.362, 7.375, 8.833], [4.593, 7.794, 9.859], [8.244, 10.427, 12.564], [8.092, 7.309, 8.35], [8.336, 1.62, 9.528], [1.465, 2.267, 11.095], [7.205, 3.777, 10.269], [3.715, 9.208, 7.607], [7.08, 5.082, 11.142], [2.814, 9.32, 13.272], [5.203, 6.975, 5.965], [6.277, 6.356, 14.654], [8.313, 3.641, 7.934], [6.04, 9.827, 11.091], [7.418, 9.296, 11.794], [0.012, 2.103, 7.959], [10.367, 7.165, 9.734], [4.516, 6.73, 7.405], [3.172, 1.799, 6.086], [5.078, 5.465, 5.34], [3.427, 1.845, 7.697], [0.843, 4.664, 11.977], [10.049, 3.66, 9.928], [3.462, 0.288, 5.529], [4.916, 3.97, 7.652], [5.346, 10.642, 13.373], [3.852, 1.132, 11.467], [9.313, 2.744, 8.827], [2.374, 5.053, 12.332], [0.502, 9.185, 8.267], [3.35, 6.527, 16.167], [4.663, 4.987, 22.894], [2.187, 3.232, 24.652], [4.996, 6.737, 24.706], [10.245, 3.23, 24.707], [2.187, 6.734, 24.653], [4.675, 7.296, 12.535], [5.242, 6.729, 16.752], [3.553, 10.234, 23.179], [7.436, 10.235, 24.651], [6.141, 8.483, 24.281], [0.889, 4.979, 24.282], [4.663, 1.485, 22.895], [2.135, 8.484, 22.694], [0.888, 8.48, 24.28], [10.69, 9.889, 17.972], [3.706, 3.205, 20.96], [0.891, 1.48, 24.282], [8.804, 10.233, 23.179], [8.643, 3.208, 21.009], [5.854, 5.276, 20.262], [9.915, 1.481, 22.894], [4.088, 1.41, 20.17], [7.386, 8.48, 22.694], [6.048, 1.095, 19.835], [2.187, 10.232, 24.652], [4.775, 8.304, 14.861], [7.437, 6.735, 24.654], [6.119, 5.013, 17.296], [3.58, 10.205, 21.06], [7.729, 4.959, 20.514], [4.736, 3.284, 18.48], [6.174, 8.296, 17.296], [7.749, 8.534, 20.636], [2.064, 6.602, 17.776], [3.552, 6.736, 23.179], [6.138, 1.483, 24.282], [4.995, 10.233, 24.706], [7.433, 3.232, 24.651], [2.13, 10.165, 17.811], [6.026, 10.1, 18.027], [10.246, 6.731, 24.704], [2.136, 4.983, 22.696], [6.56, 2.667, 16.774], [8.802, 3.23, 23.18], [8.803, 6.731, 23.179], [4.993, 3.236, 24.707], [4.132, 6.568, 18.525], [5.4, 10.806, 16.33], [2.701, 9.53, 16.043], [9.913, 4.979, 22.895], [7.208, 3.393, 18.975], [3.553, 3.235, 23.179], [7.385, 1.482, 22.695], [2.359, 1.558, 18.948], [6.138, 4.984, 24.283], [1.219, 2.998, 18.272], [7.383, 4.984, 22.696], [8.486, 6.735, 21.095], [2.136, 1.485, 22.694], [9.914, 8.482, 22.892], [3.918, 8.463, 20.122], [1.018, 7.356, 15.992], [8.701, 8.185, 18.91], [8.023, 1.566, 20.025], [9.896, 2.212, 18.504], [4.664, 8.485, 22.892], [10.245, 10.23, 24.706], [9.542, 0.612, 17.049], [2.32, 8.354, 18.778], [3.948, 5.023, 20.088], [4.086, 10.214, 18.643], [7.222, 4.855, 12.734], [7.209, 2.792, 15.307], [9.836, 7.928, 15.058], [9.544, 1.068, 13.486], [6.198, 2.534, 14.292], [3.525, 6.736, 21.024], [8.407, 5.687, 18.687], [7.909, 10.921, 18.178], [4.147, 10.543, 14.888], [5.918, 8.722, 19.916], [10.642, 6.627, 18.402], [1.734, 3.608, 16.358], [0.591, 2.354, 14.445], [1.121, 1.35, 16.655], [6.112, 3.631, 17.93], [8.567, 10.331, 20.92], [3.0, 1.794, 15.053], [2.116, 4.761, 18.827], [2.539, 7.64, 14.584], [0.69, 8.117, 13.443], [9.158, 6.914, 18.183], [8.442, 1.847, 15.402], [7.824, 4.247, 15.241], [3.225, 3.65, 12.426], [0.556, 10.622, 12.697], [1.648, 2.323, 15.49]]}, "run_times": ["melt and quench of 2 cells with the learned potential PET-MAD, 64 runs (170 atoms): 2,089 to 5,265 s each on 4 vCPUs (AMD EPYC, Intel Xeon).", "r²SCAN relaxation, 128 runs (170 atoms): 126 to 1,198 s each on 16 vCPUs (AMD EPYC, Intel Xeon).", "HSE06 single point, 4 runs (170 atoms): 763 to 935 s each on 16 vCPUs (Intel Xeon)."]}